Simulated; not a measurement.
{"formula": "CaSc4Au5", "space_group": "P4/mmm", "property": "Bader charges", "method": {"name": "r²SCAN, with Bader's analysis of the density", "program": "our DFT code", "known_error": "In our tests on over 100 crystals, our DFT code's and VASP's mean charges of an element differed by 0.01 e in the median, and by about 0.3 e at most, in perchlorates, where our DFT code's match a calculation with all the electrons."}, "notes": ["Sites are numbered by element in the order of the structure's list, and are given only where an element's atoms differ by 0.05 e or more.", "A Bader charge is not an oxidation state: in a salt it's usually smaller, and in an alloy it also counts how the atoms share the space.", "Our own script averages the atoms' charges, and gives any maximum of the density on a bond between two like atoms of a non-metal or metalloid to those atoms.", "Electrons between the atoms, as in an electride, count as an atom's unless the density has a maximum there.", "The values leave out spin–orbit coupling."], "values": {"mean_charges_e": {"Ca": 1.37, "Sc": 1.66, "Au": -1.61}, "charges_of_unlike_sites_e": {"Au1": -1.65, "Au2": -1.56, "Au3": -1.63}, "mean_basin_volumes_Å3": {"Ca": 13.9, "Sc": 10.9, "Au": 28.7}}, "structure": {"cell": {"a": 3.42, "c": 17.208}, "sites": [["Ca", "1a", 0, 0, 0], ["Sc", "2g", 0, 0, 0.2078], ["Sc", "2g", 0, 0, 0.4028], ["Au", "1d", 0.5, 0.5, 0.5], ["Au", "2h", 0.5, 0.5, 0.1204], ["Au", "2h", 0.5, 0.5, 0.3064]], "relaxed_in": "r²SCAN", "starting_structure": "a calculated one from the Alexandria database"}, "ground_state": {"method": "r²SCAN", "program": "our DFT code", "energy_above_hull_meV_per_atom": 8, "magnetic_order": "none"}, "run_times": {"this_property": ["Our DFT code, r²SCAN single point with Bader charges (10 atoms, 400 k-points): 33 s on 4 vCPUs (AMD EPYC)."]}}